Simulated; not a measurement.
{"formula": "La2MgHfO6", "space_group": "P2_1/c", "property": "lattice thermal conductivity", "of": {"temperature_K": 600}, "method": {"name": "the phonons' Boltzmann equation with three-phonon, four-phonon and isotope scattering, and wave-like tunnelling between branches, on forces from r²SCAN", "program": "The DFT code, phono3py 4.13 and FourPhonon 1.3, with our own scripts for the force constants", "known_error": "In our test of r²SCAN near 300 K on 7 crystals with such strongly damped phonons, it was typically a factor of 1.4 from the measured value, and mostly too low."}, "notes": ["The crystal is taken as perfectly ordered, and any mixing of its elements on one kind of site, as in a solid solution, would usually lower the conductivity, and greatly if their masses differ widely.", "The conductivity is a mean over directions, for the perfect lattice as it is at 0 K, whether or not that survives to this temperature.", "The force constants were fitted to the forces in 70 randomly displaced supercells, with Born charges found by perturbation theory with r²SCAN.", "The strongest bonds set the cubic forces' share, which says little of a loosely held atom.", "The carriers' medians are weighted by the heat that each mode carries, and that of the free path needn't be the product of the other two. These medians follow whichever modes still carry the heat, so more scattering can raise them.", "Branches are counted from the lowest at each wavevector.", "The phonons' mesh has 315 wavevectors, and a listed mode's share of the heat is that of all its equivalent wavevectors together. The modes nearest Γ also stand for the longer waves that the mesh misses, so their shares, and those of the lowest frequencies, depend on the mesh.", "Tunnelling between branches is in the conductivity, and is left out of the shares of the heat and of the medians.", "Wavevectors q are in the reciprocal axes of the conventional cell.", "The values leave out spin–orbit coupling.", "The remaining notes are on the crystal's structure and ground state.", "The gap in r²SCAN is typically 20 to 30% too narrow, by our tests."], "caution": "Some of these results are doubtful; see the notes after them.", "values": {"conductivity_W_per_m_K": 2.2, "conductivity_by_axis_W_per_m_K": {"a": 2.3, "b": 2.0, "c": 2.3}, "principal_conductivities_W_per_m_K": [2.0, 2.3, 2.4], "isotopically_pure_conductivity_W_per_m_K": 2.2, "conductivity_in_100_nm_grains_W_per_m_K": 1.8, "conductivity_by_axis_within_one_100_nm_grain_W_per_m_K": {"a": 1.9, "b": 1.7, "c": 1.9}, "frequency_below_which_heat_is_carried_in_100_nm_grains_cm-1": {"50%": 58, "90%": 266}, "percent_of_heat_by_the_lowest_three_branches_in_100_nm_grains": 70, "lattice_thermal_diffusivity_mm2_per_s": 0.74, "isochoric_heat_capacity_MJ_per_m3_K": 2.97, "heat_carriers": {"median_free_path_nm": 25, "median_speed_km_per_s": 2.9, "median_lifetime_ps": 6.9, "percent_of_heat_capacity_that_carries_half_the_heat": 0.31}, "frequency_below_which_heat_is_carried_cm-1": {"50%": 49, "90%": 178}, "percent_of_heat_by_frequency_cm-1": {"0 to 50": 52, "50 to 100": 30, "100 to 150": 6, "150 to 200": 2, "200 to 250": 1, "250 to 300": 2, "300 to 350": 2, "over 350": 5}, "percent_of_heat_by_branch": {"1": 22, "2": 29, "3": 27, "4": 1, "5": 3, "6": 1, "7 to 60": 18}, "modes_that_carry_the_most_heat": [{"branch": 3, "at": "q = (1/9, 0, −1/5)", "equivalent_wavevectors": 2, "frequency_cm-1": 45, "speed_km_per_s": 5.8, "lifetime_ps": 14, "percent_of_heat": 5.0}, {"branch": 3, "at": "q = (1/9, 0, 0)", "equivalent_wavevectors": 2, "frequency_cm-1": 48, "speed_km_per_s": 5.7, "lifetime_ps": 14, "percent_of_heat": 4.9}, {"branch": 2, "at": "q = (0, 1/7, 0)", "equivalent_wavevectors": 2, "frequency_cm-1": 30, "speed_km_per_s": 3.5, "lifetime_ps": 25, "percent_of_heat": 4.0}, {"branch": 1, "at": "q = (0, 0, 1/5)", "equivalent_wavevectors": 2, "frequency_cm-1": 28, "speed_km_per_s": 3.3, "lifetime_ps": 28, "percent_of_heat": 3.4}, {"branch": 3, "at": "q = (0, 1/7, 0)", "equivalent_wavevectors": 2, "frequency_cm-1": 44, "speed_km_per_s": 4.8, "lifetime_ps": 11, "percent_of_heat": 3.2}, {"branch": 2, "at": "q = (0, 0, 1/5)", "equivalent_wavevectors": 2, "frequency_cm-1": 30, "speed_km_per_s": 3.5, "lifetime_ps": 24, "percent_of_heat": 3.2}, {"branch": 3, "at": "q = (0, 1/7, 1/5)", "equivalent_wavevectors": 4, "frequency_cm-1": 67, "speed_km_per_s": 5.0, "lifetime_ps": 5.6, "percent_of_heat": 2.8}, {"branch": 2, "at": "q = (1/9, 1/7, −1/5)", "equivalent_wavevectors": 4, "frequency_cm-1": 38, "speed_km_per_s": 3.2, "lifetime_ps": 13, "percent_of_heat": 2.7}], "heat_capacity_weighted_anharmonic_linewidth_percent_of_frequency": 6.1, "cubic_forces_at_classical_thermal_displacements_percent_of_harmonic": 20, "four_phonon_percent_of_heat_carrying_phonons_scattering": 10, "tunnelling_percent_of_conductivity": 27}, "structure": {"cell": {"a": 5.66, "b": 5.761, "c": 9.833, "beta": 124.92}, "sites": [["La", "4e", 0.2384, 0.0419, 0.7489], ["Mg", "2a", 0, 0, 0], ["Hf", "2d", 0.5, 0, 0.5], ["O", "4e", 0.1581, 0.2042, 0.451], ["O", "4e", 0.2443, 0.7079, 0.4484], ["O", "4e", 0.3463, 0.0296, 0.2516]], "relaxed_in": "r²SCAN", "starting_structure": "a calculated one from the Alexandria database"}, "ground_state": {"method": "r²SCAN", "program": "dft", "energy_above_hull_meV_per_atom": 0, "magnetic_order": "none"}, "notes_on_the_results": {"notes": ["The direction of the lowest principal value lies along b.", "The conductivity would be 9% higher without four-phonon scattering, and unchanged in the relaxation-time approximation.", "Our own correction for the longest sound waves, which phono3py's mesh samples poorly, gives 15% of the conductivity.", "The grains' walls are taken to scatter every phonon. The conductivity in grains includes 0.61 W/(m K) of tunnelling, which was calculated again with the walls' scattering added to the modes' widths. The values by axis within one grain include tunnelling.", "Tunnelling isn't calculated again for the mean values without four-phonon scattering and with one isotope of each element, but is held at 0.61 W/(m K).", "By the fitted force constants, the lowest optical mode at Γ is 82 cm⁻¹, with 57% of its kinetic energy on La and 35% on Hf; and the lowest mode of the waves that double the cell, at q = (0, 0, 1/2), is 63 cm⁻¹, moving the atoms mostly along a, with 52% of its kinetic energy on La, 35% on Hf and 12% on O. A mode can be low because its atoms are heavy, so these shares needn't show which atom is held most loosely.", "At 600 K its phonons are strongly damped. Heat then also shifts their frequencies, which is left out, and can change the value by a third or more.", "A separate calculation of its harmonic spectrum, by frozen waves, found no imaginary mode at its own wavevectors."]}, "run_times": {"this_property": ["Drawing of randomly displaced supercells: 2 s on 4 vCPUs (AMD EPYC).", "r²SCAN single point, 74 runs: from 10 s (60 atoms, 6 k-points) to 41 s (100 atoms, 2×2×2 k-mesh) on 16 vCPUs (AMD EPYC), summing to 22 min.", "r²SCAN DFPT permittivity and Born charges with their ground state (20 atoms, 36 k-points, further k-points of its own for the field's response): 21 s on 16 vCPUs (AMD EPYC).", "phono3py and FourPhonon, phonon Boltzmann transport with three-phonon scattering and randomly sampled four-phonon processes, after a fit of force constants to given forces (20 atoms, 315 three-phonon q-points): 4.3 min on 16 vCPUs (Intel Xeon).", "Together these used 7.1 vCPU-hours."]}}